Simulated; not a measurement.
{"formula": "LiTlZnF4", "space_group": "P2_1/m", "property": "spin–orbit splittings at the band edges", "method": {"name": "r²SCAN with spin–orbit coupling", "program": "dft", "known_error": "In our tests on 11 semiconductors with no atom heavier than tellurium, r²SCAN's split-off energies were typically 5% under the measured ones (in Carrier and Wei, arXiv:cond-mat/0403409), while its gaps are usually too narrow, and its spin splittings have had only one test against measurement (Sakano et al., arXiv:1205.3005)."}, "notes": ["The bands, and so the gap, were made self-consistent with spin–orbit coupling, with no atom moved.", "The crystal has an inversion, which with time reversal keeps every level twofold, so no band's spins are split.", "Coordinates of k are in the reciprocal axes of the conventional cell.", "The remaining notes are on the crystal's structure and ground state.", "Without spin–orbit coupling, the gap in r²SCAN of a halide of Tl or Pb is typically about 10% too narrow.", "With spin–orbit coupling a gap in r²SCAN is usually too narrow, so it needn't be nearer the real one than the gap without."], "structure": {"cell": {"a": 5.05, "b": 5.571, "c": 7.452, "beta": 101.52}, "sites": [["Li", "2e", 0.1399, 0.25, 0.0166], ["Tl", "2e", 0.8102, 0.25, 0.3793], ["Zn", "2e", 0.6268, 0.25, 0.8092], ["F", "2e", 0.3476, 0.25, 0.6041], ["F", "2e", 0.5098, 0.25, 0.0365], ["F", "4f", 0.094, 0.5091, 0.1764]], "relaxed_in": "r²SCAN", "starting_structure": "a calculated one from the Alexandria database"}, "values": {"r²SCAN_gap_without_the_coupling_eV": 4.43, "r²SCAN_gap_with_the_coupling_eV": 4.28, "valence_top_at": "near k = (0.25, 0.4, 0.27)", "conduction_bottom_at": "near k = (0, 0.33, 0.5)", "valence_spin_splitting_meV": 0, "valence_spin_splitting_coefficient_α_eV_Å": 0, "conduction_spin_splitting_meV": 0, "conduction_spin_splitting_coefficient_α_eV_Å": 0}, "ground_state": {"method": "r²SCAN", "program": "dft", "energy_above_hull_meV_per_atom": 110, "magnetic_order": "none"}, "notes_on_the_results": {"notes": ["Without the coupling, neither edge is a threefold level that lies clear of the other bands, so no split-off energy is given."]}, "run_times": {"this_property": ["r²SCAN+SOC single point with band energies (14 atoms, 40 k-points, with a search for the band edges over many further k-points): 14 s on 16 vCPUs (Intel Xeon)."]}}